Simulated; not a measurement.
{"formula": "NaBi3O4Cl2", "space_group": "Amm2", "property": "refractive index and optical absorption", "method": {"name": "r²SCAN with spin–orbit coupling, by independent particles, with the shift that would give HSE06's gap without the coupling, and without excitons, local fields or phonons", "program": "dft", "known_error": "In our tests it missed 15 measured gaps of compounds of Tl, Pb or Bi by 0.4 eV on average, mostly too low, and eight refractive indices were 4% too high."}, "notes": ["Each transition is smeared by 0.1 eV, which limits how well an onset is placed.", "The remaining notes are on the crystal's structure and ground state.", "With spin–orbit coupling a gap in r²SCAN is usually too narrow, so it needn't be nearer the real one than the gap without."], "structure": {"cell": {"a": 5.503, "b": 5.513, "c": 12.218}, "sites": [["Na", "2a", 0, 0, 0], ["Bi", "2a", 0, 0, 0.3071], ["Bi", "2b", 0.5, 0, 0.492], ["Bi", "2b", 0.5, 0, 0.808], ["O", "8f", 0.2572, 0.2419, 0.3969], ["Cl", "2a", 0, 0, 0.6522], ["Cl", "2b", 0.5, 0, 0.1423]], "relaxed_in": "r²SCAN", "starting_structure": "a calculated one from the Materials Project"}, "values": {"refractive_index_at_long_wavelengths": 2.19, "electronic_permittivity": 4.79, "refractive_index_at_589_nm": 2.28, "refractive_index_at_589_nm_by_polarisation": {"along a": 2.33, "along b": 2.34, "along c": 2.16}, "birefringence_at_long_wavelengths": 0.159, "birefringence_at_589_nm": 0.183, "abbe_number": 17, "onset_of_direct_absorption_at_1_per_μm_eV": 3.53, "onset_above_band_gap_eV": 0.43, "onset_of_direct_absorption_at_10_per_μm_eV": 4.25, "direct_absorption_at_589_nm_per_μm": 0, "efficiency_of_an_ideal_solar_cell_0.5_μm_thick_by_direct_absorption_percent": 1.0}, "ground_state": {"method": "r²SCAN", "program": "dft", "energy_above_hull_meV_per_atom": 0, "magnetic_order": "none"}, "notes_on_the_results": {"notes": ["Every transition is moved up by 0.65 eV, which without the coupling would make the least direct gap 3.78 eV, as in HSE06. The coupling narrows r²SCAN's least direct gap by 0.31 eV, to 2.82 eV, which the shift makes 3.47 eV. It narrows r²SCAN's band gap by 0.43 eV, and the same change turns the 3.53 eV in HSE06 into 3.09 eV.", "The polarisations' onsets lie close together: their spread, from where one reaches 1 per μm to where all do, is 0.07 eV.", "Up to 10 eV, the mean ε₂, smoothed by 0.1 eV, has peaks of 6.2 at 6.0 eV and 6.1 at 8.2 eV.", "Sunlight (AM1.5G) offers 1.4 mA/cm² above the band gap of 3.09 eV, of which a film 500 nm thick on a mirror, with no reflection at its front, absorbs 0.4 by direct transitions. With only the radiative loss of a perfect absorber with that gap, a film's efficiency would be 1.0%. With so indirect a gap a real film also absorbs with a phonon's help, as silicon does, and could be far more efficient.", "Without the coupling, by the same functional and shift, absorption would reach 1 per μm at 3.91 eV, which is 0.38 eV above its band gap of 3.53 eV; the spread between polarisations would be 0.31 eV; the index at 589 nm would be 2.22; the Abbe number would be 21.8; a film's efficiency would be 0.1%.", "The remaining notes are on the crystal's structure and ground state.", "Without spin–orbit coupling, a wide gap in r²SCAN of an oxide of Bi is typically within about 10% of the measured edge of absorption."]}, "run_times": {"this_property": ["r²SCAN single point, 2 runs (10 atoms): 8 s (48 k-points) and 24 s (200 k-points) on 4 vCPUs (Intel Xeon).", "HSE06 single point with band energies (10 atoms, 48 k-points, bands at 5 k-points): 57 s on 16 vCPUs (Intel Xeon).", "r²SCAN+SOC single point with band energies (10 atoms, 48 k-points, with a search for the band edges over many further k-points): 21 s on 16 vCPUs (Intel Xeon).", "r²SCAN+SOC single point with independent-particle optics (10 atoms, 90 k-points, 5,760-point k-mesh for the optics, 166 bands): 25 min on 16 vCPUs (Intel Xeon).", "r²SCAN single point with independent-particle optics (10 atoms, 90 k-points, 5,760-point k-mesh for the optics, 83 bands): 73 s on 16 vCPUs (AMD EPYC).", "r²SCAN single point with independent-particle optics (10 atoms, 96 k-points, 48-point k-mesh for the optics, 83 bands, k·p interpolation between the k-points): 63 s on 4 vCPUs (Intel Xeon).", "Together these used 7.5 vCPU-hours."]}}